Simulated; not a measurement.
{"formula": "Th5Bi3", "space_group": "P6_3/mcm", "property": "magnetic ground state among collinear orders", "method": {"name": "r²SCAN+rVV10", "program": "dft", "known_error": "On metals with no moment on V to Ni or in an f shell in our tests, it told rightly whether a magnet has a net moment or is an antiferromagnet in 4 of 7, gave moments to 7 of 18 that have no magnetic order, and made weak magnets' moments several times too large. Its competing phases and elements may have used one too. Put on one zero, their energies agreed within 0.13 meV per atom in nine of ten, but about one magnetic run in fifty ended in another state."}, "notes": ["The moments are spins alone, and a site's is that within a sphere whose radius is about 0.4 of its atom's shortest bond.", "A label such as Th1 counts that element's sites, in the structure's order.", "The values with spin–orbit coupling rest on a further run, with no atom moved and the spins started along c. All the others leave it out.", "The polarisation is averaged over about 0.1 eV."], "caution": "Some of these results are doubtful; see the notes after them.", "values": {"magnetic_order": "ferromagnetic", "kind_of_order_is_decided_in_this_method": false, "net_moment_μB_per_formula_unit": 1.25, "magnetisation_T": 0.057, "site_moments_μB": {"Th1": 0.07, "Th2": 0.14}, "spin_polarisation_at_fermi_level_percent": 30, "with_spin_orbit": {"sizes_of_spin_moments_μB": {"Th": 0.07}, "net_spin_moment_μB_per_formula_unit": 0.79}, "without_it_on_the_same_k_points": {"sizes_of_spin_moments_μB": {"Th": 0.12}, "net_spin_moment_μB_per_formula_unit": 1.35}, "list_of_orders": [{"order": "parallel spins", "energy_meV_per_magnetic_atom": 0}, {"order": "no moments", "energy_meV_per_magnetic_atom": 3.4}]}, "structure": {"cell": {"a": 9.525, "c": 6.468}, "sites": [["Th", "4d", "1/3", "2/3", 0], ["Th", "6g", 0.2555, 0, 0.25], ["Bi", "6g", 0.6138, 0, 0.25]], "relaxed_in": "r²SCAN+rVV10", "starting_structure": "a calculated one from the Materials Project"}, "ground_state": {"method": "r²SCAN+rVV10", "program": "dft", "energy_above_hull_meV_per_atom": 78}, "notes_on_the_results": {"notes": ["By their coarse meshes of k-points, the list's energies can be several meV off.", "The magnetic order is undecided, since the lowest states are too close to rank with confidence. One of them has a net moment of 0.8 μB per formula unit, and the values are for another. DFT often gives a metal weak moments that the real one lacks, so this one's may not be real.", "This is the lowest state found from eight collinear starts. The list's distances and energies, per magnetic atom, are from rougher runs with fewer k-points, on the structure relaxed from parallel spins. With the two compared states relaxed and with the full k-points, the best other state lies 3.3 meV per magnetic atom higher. The atoms that count as magnetic here are 3/5 of the Th."]}}